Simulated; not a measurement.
{"formula": "CuMn3Sn2S8", "space_group": "R3m", "property": "Bader charges", "method": {"name": "r²SCAN, with Bader's analysis of the density", "program": "our DFT code", "known_error": "In our tests on over 100 crystals, our DFT code's and VASP's mean charges of an element differed by 0.01 e in the median, and by about 0.3 e at most, in perchlorates, where our DFT code's match a calculation with all the electrons."}, "notes": ["Sites are numbered by element in the order of the structure's list, and are given only where an element's atoms differ by 0.05 e or more.", "A Bader charge is not an oxidation state: in a salt it's usually smaller, and in an alloy it also counts how the atoms share the space.", "Our own script averages the atoms' charges, and gives any maximum of the density on a bond between two like atoms of a non-metal or metalloid to those atoms.", "Electrons between the atoms, as in an electride, count as an atom's unless the density has a maximum there.", "The values leave out spin–orbit coupling.", "The remaining notes are on the crystal's structure and ground state.", "Without a U, r²SCAN can turn an insulating sulfide or selenide with moments into a metal, as r²SCAN did GaV₄S₈ in our tests, though most such metals had no gap in HSE06 either.", "r²SCAN can give a metal moments that are too large, or that the real one lacks, and can choose the wrong order."], "caution": "The crystal's structure or ground state is in some doubt; see the notes after the results.", "structure": {"cell": {"a": 7.301, "c": 18.316}, "sites": [["Cu", "3a", 0, 0, 0], ["Mn", "9b", 0.1535, 0.8465, 0.204], ["Sn", "3a", 0, 0, 0.363], ["Sn", "3a", 0, 0, 0.734], ["S", "3a", 0, 0, 0.1245], ["S", "3a", 0, 0, 0.6009], ["S", "9b", 0.1569, 0.8431, 0.4577], ["S", "9b", 0.1692, 0.8308, 0.9519]], "relaxed_in": "r²SCAN", "starting_structure": "a calculated one from the Alexandria database"}, "values": {"mean_charges_e": {"Cu": 0.62, "Mn": 1.3, "Sn": 1.6, "S": -0.97}, "charges_of_unlike_sites_e": {"Sn1": 1.67, "Sn2": 1.54, "S1": -1.01, "S2": -0.93, "S3": -0.94, "S4": -0.99}, "mean_basin_volumes_Å3": {"Cu": 14.3, "Mn": 10.8, "Sn": 17.2, "S": 25.1}}, "ground_state": {"method": "r²SCAN", "program": "our DFT code", "energy_above_hull_meV_per_atom": 57, "magnetic_order": "antiferromagnetic"}, "notes_on_the_results": {"notes": ["The remaining notes are on the crystal's structure and ground state.", "In its magnetic order, a distortion strains the crystal by up to 0.3% and shifts atoms by up to 0.03 Å, which is averaged out in the structure that is given."]}, "run_times": {"this_property": ["Our DFT code, r²SCAN single point with Bader charges (28 atoms, 216 k-points, spin-polarised): 5.3 min on 16 vCPUs (AMD EPYC)."]}}